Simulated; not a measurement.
{"layers_of": "C", "formula": "C", "series": "Only the coverage changes.", "face": "Al₃Ta(110)", "about": "Part of a network of reactions for the thermal atomic layer deposition of Al3Ta on itself. The slab was cut from the crystal at rev-vdW-DF2's lattice (a = 3.846, c = 8.550 Å), and is 8.1 Å thick, with its lowest 57% of atoms held and Al outermost. In rev-vdW-DF2 it had the lowest surface energy of 23 endings of 9 low-index faces that aren't polar, each in its smallest cell, at chemical potentials midway between those of the film's equilibria with its two neighbouring solids. In rev-vdW-DF2's tests of this slab with Cl, CO and an adatom, a finer k-mesh than the energies' moved an energy of adsorption by up to 0.01 eV (0.7%), a wider cell (where the site was the same) by 0.01 eV (0.6%), and more held layers by 0.04 eV (2.3%), where the percentages are of those energies' mean size.", "method": "Plane-wave PAW DFT in our DFT code. rev-vdW-DF2 made the structures and vibrations, from starts that learned potentials proposed, and r²SCAN+rVV10, optB88-vdW and RPBE are single points on those structures. optB88-vdW is close kin to rev-vdW-DF2, so their agreement shows little. RPBE has no dispersion, so it binds large fragments too weakly, to the slab and to each other. A star marks what is adsorbed. Energies are electronic, with no zero-point energy unless they say so. PET-MAD ran with D3 dispersion. The slab is Al66Ta18, with its lowest 48 atoms held, in a cell of 1.40 nm² by 22.5 Å, with a dipole correction. Its k-mesh is 2×2 shifted for structures and 3×3 for energies, which are extrapolated from a Gaussian smearing of 0.2 eV. Each energy had a search for lower electronic states. rev-vdW-DF2's also tested for a magnet, and the other methods have spin only where it found one. Each layer is the lowest that was found with every copy whole and touching the slab, and with no atom of the slab over about 1.8 Å from its site. It has to repeat with the cell, so an order that doesn't fit is missed. Copies may not come within bonding distance, of about 1.25 single bonds, except by metal, Si or B atoms, or as bare P. Nothing here tests a layer against breaking up, or against a compound of the film.", "known_errors": ["Against 9 binding energies of H, O and small molecules on Ru, Rh and Ir, derived from measurements, the mean absolute error was 0.33 eV (29% of the mean size) in rev-vdW-DF2, 0.49 (43%) in r²SCAN+rVV10, 0.33 (29%) in optB88-vdW and 0.29 (25%) in RPBE. In rev-vdW-DF2, all of them were too strong. RPBE's error is mostly that of NH₃ and two alkanes, which it binds too weakly or not at all. In rev-vdW-DF2, 7 differences between them of over 0.2 eV (0.61 on average) were 25% off, and 100% had the right sign. So rev-vdW-DF2 missed our pass mark (0.2 eV and 25%, with differences under 50% off and 85% right in sign). Trends between faces are barely tested. No measured case had a halogen, a precursor or a large ligand, or was on Mo or a compound.", "Against the 7 densest layers seen in vacuum on Ru and Rh, the mean absolute error was 0.10 of a layer (17% of the mean size) in rev-vdW-DF2, 0.14 (23%) in r²SCAN+rVV10, 0.10 (17%) in optB88-vdW and 0.08 (14%) in RPBE. Ours end where one more molecule binds by under 30 kT, partly at assumed temperatures, and Cl's and Br's were 56% and 31% too dense in rev-vdW-DF2, though slow sticking may limit the measured ones. Against 2 measured falls of binding with coverage on Ru, the mean absolute error was 0.18 eV (41% of the mean size) in rev-vdW-DF2, 0.15 (34%) in r²SCAN+rVV10, 0.18 (40%) in optB88-vdW and 0.07 (16%) in RPBE. So rev-vdW-DF2 met our pass mark (20% in the layers, and 0.2 eV and 50% in the falls). No measured case was of a large ligand, or on Mo or a compound.", "For 42 random fragments and faces, a search twice as long from another seed differed by 0.010 eV a copy on average over 216 counts (4% of their mean change with coverage), and 0.24 at worst, where no atom of the slab had moved by over 0.8 Å. Where one had, it was 0.037 eV a copy on average over 69 counts (11% of their mean change with coverage), and 0.23 at worst.", "In 54 random cases with no spin in the narrower cells, VASP's r²SCAN+rVV10 gave the changes in a copy's mean energy with coverage within 0.011 eV of this program's on average (2.4% of their mean size), and 0.05 eV at worst."], "search": "At each count the learned potential PET-MAD began 64 to 112 relaxations, of ordered and random arrangements and of changes to the lowest. Another learned potential also ranked the lowest, with short anneals. DFT relaxed up to 4 of each count, and a lower one may exist.", "reaction": "CH4(g) → C* + 2 H2(g)", "how_to_read": "A further copy's energy is the mean for those added since the row before. Structures have z from the clean slab's highest atom. Only the last listed copy vibrates, with everything else still, and it needn't be a typical one.", "clean_face_in_rev-vdW-DF2": {"sides_Å": [[10.88, 0.0], [-2.72, 12.82]], "repeats_of_its_smallest_cell": 6, "work_function_eV": 4.01, "highest_atoms_Å": "Ta 2.72 0.00 -1.26; Ta 8.16 0.00 -1.26; Ta 5.44 4.28 -1.26; Ta 0.00 4.27 -1.26; Ta 2.72 8.55 -1.26; Ta 8.16 8.55 -1.26; Al 5.44 0.00 -1.05; Al 0.00 0.00 -1.05; Al 8.16 4.28 -1.05; Al 2.72 4.27 -1.05; Al 5.44 8.55 -1.05; Al 0.00 8.55 -1.05; Al 6.80 2.14 0.00; Al 1.36 2.14 0.00; Al -1.36 6.41 0.00; Al 4.08 6.41 0.00; Al 6.80 10.69 0.00; Al 1.36 10.69 0.00; Al 4.08 2.14 0.00; Al 9.52 2.14 0.00; Al 6.80 6.41 0.00; Al 1.36 6.41 0.00; Al 4.08 10.69 0.00; Al -1.36 10.69 0.00"}, "layers": [{"copies": 1, "per_nm²": 0.7, "each_further_copy_eV": {"rev-vdW-DF2": 2.57, "r²SCAN+rVV10": 2.85, "optB88-vdW": 2.51, "RPBE": 2.93, "range": "0.42 eV, 15% of their mean size (0.34 eV without RPBE)", "signs": "agree"}, "in_rev-vdW-DF2": {"copies_by_their_bonds": {"C to 3 Al and 1 Ta": 1}, "bonds_to_the_slab_Å": {"C–Al": "1.98 to 2.05", "C–Ta": "2.03"}, "mean_bader_charge_e": -2.43, "work_function_eV": 4.08, "largest_move_of_a_slab_atom_Å": 0.23, "the_last_copy's_wavenumbers_cm-1": "457 523 556", "structure_Å": "C -1.46 12.82 0.18"}}, {"copies": 3, "per_nm²": 2.2, "mean_of_all_copies_eV": {"rev-vdW-DF2": 2.47, "r²SCAN+rVV10": 2.79, "optB88-vdW": 2.37, "RPBE": 2.88}, "in_rev-vdW-DF2": {"copies_by_their_bonds": {"C to 3 Al and 1 Ta": 2, "C to 4 Al and 1 Ta": 1}, "bonds_to_the_slab_Å": {"C–Al": "1.95 to 2.45", "C–Ta": "2.04 to 2.07"}, "to_the_nearest_other_copy_Å": "3.18 to 3.62", "copies_under_a_slab_atom": 1, "mean_bader_charge_e": -2.43, "work_function_eV": 4.05, "largest_move_of_a_slab_atom_Å": 1.11, "the_last_copy_is_bonded": "C to 3 Al and 1 Ta", "the_last_copy's_wavenumbers_cm-1": "477 541 590", "structure_Å": "C 8.93 1.49 -0.26; C 9.63 4.55 0.29; C -1.48 12.66 0.22"}}, {"copies": 6, "per_nm²": 4.3, "mean_of_all_copies_eV": {"rev-vdW-DF2": 2.31, "r²SCAN+rVV10": 2.61, "optB88-vdW": 2.21, "RPBE": 2.74}, "in_rev-vdW-DF2": {"copies_by_their_bonds": {"C to 4 Al and 1 Ta": 2, "C to 3 Al and 1 Ta": 2, "C to 5 Al and 1 Ta": 1, "C to 2 Al and 1 Ta": 1}, "bonds_to_the_slab_Å": {"C–Al": "1.94 to 2.49", "C–Ta": "1.99 to 2.50"}, "to_the_nearest_other_copy_Å": "2.96 to 3.30", "copies_under_a_slab_atom": 2, "work_function_eV": 4.2, "largest_move_of_a_slab_atom_Å": 1.32, "the_last_copy_is_bonded": "C to 3 Al and 1 Ta", "the_last_copy's_wavenumbers_cm-1": "363 476 622", "structure_Å": "C 1.92 6.87 -0.21; C -1.35 8.33 0.41; C 8.02 10.48 -0.97; C 10.10 0.57 0.27; C -0.29 11.49 0.25; C 1.17 3.70 0.30"}}, {"copies": 9, "per_nm²": 6.5, "mean_of_all_copies_eV": {"rev-vdW-DF2": 2.17, "r²SCAN+rVV10": 2.44, "optB88-vdW": 2.08, "RPBE": 2.59}, "in_rev-vdW-DF2": {"copies_by_their_bonds": {"C to 3 Al and 1 Ta": 4, "C to 4 Al and 1 Ta": 4, "C to 5 Al and 1 Ta": 1}, "bonds_to_the_slab_Å": {"C–Al": "1.95 to 2.49", "C–Ta": "2.01 to 2.40"}, "to_the_nearest_other_copy_Å": "2.90 to 3.48", "copies_under_a_slab_atom": 4, "mean_bader_charge_e": -2.52, "work_function_eV": 4.28, "largest_move_of_a_slab_atom_Å": 1.55, "the_last_copy_is_bonded": "C to 3 Al and 1 Ta", "the_last_copy's_wavenumbers_cm-1": "450 514 603", "structure_Å": "C -1.51 8.35 0.28; C -1.02 11.17 -0.68; C 7.06 -0.41 0.30; C 6.89 10.21 -0.47; C 2.97 0.60 0.78; C 10.09 0.40 0.32; C 1.65 10.22 -0.05; C 0.73 2.94 -0.20; C 3.97 4.11 0.27"}}, {"copies": 12, "per_nm²": 8.6, "mean_of_all_copies_eV": {"rev-vdW-DF2": 2.09, "r²SCAN+rVV10": 2.34, "optB88-vdW": 2.0, "RPBE": 2.54}, "in_rev-vdW-DF2": {"copies_by_their_bonds": {"C to 4 Al and 1 Ta": 6, "C to 3 Al and 1 Ta": 3, "C to 4 Al and 2 Ta": 1, "C to 5 Al and 2 Ta": 1, "C to 5 Al and 1 Ta": 1}, "bonds_to_the_slab_Å": {"C–Al": "1.89 to 2.39", "C–Ta": "2.02 to 2.71"}, "to_the_nearest_other_copy_Å": "2.95 to 3.29", "copies_under_a_slab_atom": 8, "work_function_eV": 4.21, "largest_move_of_a_slab_atom_Å": 1.7, "the_last_copy_is_bonded": "C to 4 Al and 1 Ta", "the_last_copy's_wavenumbers_cm-1": "364 451 671", "structure_Å": "C 9.25 0.93 0.34; C 4.25 7.24 -0.49; C 0.83 10.53 -0.61; C 6.61 2.29 -0.70; C 1.60 5.30 -0.59; C 4.02 0.65 0.50; C -1.46 12.33 0.24; C -1.13 7.10 -0.49; C 6.96 5.35 -0.66; C 4.14 3.96 0.41; C 1.00 2.34 -0.59; C -1.56 3.87 0.46"}}, {"copies": 13, "per_nm²": 9.3, "mean_of_all_copies_eV": {"rev-vdW-DF2": 2.03, "r²SCAN+rVV10": 2.27, "optB88-vdW": 1.94, "RPBE": 2.47}, "in_rev-vdW-DF2": {"copies_by_their_bonds": {"C to 4 Al and 1 Ta": 7, "C to 3 Al and 1 Ta": 4, "C to 5 Al and 2 Ta": 1, "C to 4 Al and 2 Ta": 1}, "bonds_to_the_slab_Å": {"C–Al": "1.90 to 2.46", "C–Ta": "2.04 to 2.40"}, "to_the_nearest_other_copy_Å": "2.80 to 3.22", "copies_under_a_slab_atom": 6, "work_function_eV": 3.86, "largest_move_of_a_slab_atom_Å": 1.71, "the_last_copy_is_bonded": "C to 3 Al and 1 Ta", "the_last_copy's_wavenumbers_cm-1": "380 621 686", "structure_Å": "C -1.38 12.07 0.22; C 4.92 10.93 -0.54; C -1.25 7.23 -0.24; C 6.56 13.53 0.20; C 1.59 10.15 -0.35; C 6.98 4.91 0.25; C 1.14 2.10 -0.72; C 1.78 7.09 -0.46; C -0.73 4.28 0.58; C 3.74 0.68 0.63; C 6.69 2.27 -0.67; C 3.83 4.23 0.29; C 4.57 7.78 0.18"}}, {"copies": 14, "per_nm²": 10.0, "mean_of_all_copies_eV": {"rev-vdW-DF2": 2.02, "r²SCAN+rVV10": 2.26, "optB88-vdW": 1.94, "RPBE": 2.47}, "in_rev-vdW-DF2": {"copies_by_their_bonds": {"C to 4 Al and 1 Ta": 7, "C to 3 Al and 1 Ta": 3, "C to 5 Al and 2 Ta": 2, "C to 4 Al and 2 Ta": 1, "C to 5 Al and 1 Ta": 1}, "bonds_to_the_slab_Å": {"C–Al": "1.95 to 2.40", "C–Ta": "2.01 to 2.78"}, "to_the_nearest_other_copy_Å": "2.81 to 3.37", "copies_under_a_slab_atom": 7, "work_function_eV": 4.34, "largest_move_of_a_slab_atom_Å": 1.65, "the_last_copy_is_bonded": "C to 5 Al and 2 Ta", "the_last_copy's_wavenumbers_cm-1": "390 502 519", "structure_Å": "C 9.52 3.63 0.45; C 3.93 0.65 0.50; C 3.94 3.75 0.41; C 9.62 0.30 0.32; C 6.73 2.11 -0.61; C -1.16 6.70 -0.64; C 2.02 10.33 -0.42; C 7.35 9.56 0.19; C 6.96 4.85 0.24; C 4.26 7.38 -0.28; C 5.35 11.00 -1.17; C 1.59 5.35 -0.55; C -1.05 11.67 -0.63; C 1.30 2.07 -0.68"}}], "denser_layers": "With 15 copies PET-MAD's relaxations left no such layer: two copies came within bonding distance (64 starts). DFT didn't try that count. So the last row is where the search ended, and a real layer may saturate before or after it.", "doubts": ["Some of these results are doubtful; see the notes after them."], "notes_on_the_results": {"doubts": ["With 3, 6, 9, 12, 13, 14 in the cell, atoms of the slab move by up to 1.7 Å, which the listed structures don't show. So those energies include a lifting of atoms or a rebuilding of the face, which wasn't searched for itself. They can lie several eV a cell above the lowest, so no further copy's energy is listed between such a row and the next."]}, "run_times": ["a search for a fragment's layers with the learned potential PET-MAD (102 atoms): 2,537 s on 16 vCPUs (AMD EPYC).", "anneals by molecular dynamics, and relaxations with a learned potential, and not DFT, 7 runs (85 to 98 atoms): 112 to 126 s each on one shared H100.", "relaxations with a learned potential, and not DFT, 7 runs (85 to 98 atoms): 1 to 2 s each on one shared H100.", "rev-vdW-DF2 relaxation of a slab in our DFT code, 28 runs (84 to 98 atoms): 35 to 288 s each on 16 vCPUs (AMD EPYC, Intel Xeon).", "rev-vdW-DF2 single point on a slab in our DFT code, with a search for lower electronic states, 9 runs (84 to 98 atoms): 15 to 314 s each on 16 vCPUs (AMD EPYC).", "r²SCAN+rVV10 single point on a slab in our DFT code, with a search for lower electronic states, 8 runs (84 to 98 atoms): 89 to 229 s each on 16 vCPUs (AMD EPYC).", "optB88-vdW single point on a slab in our DFT code, with a search for lower electronic states, 8 runs (84 to 98 atoms): 43 to 84 s each on 16 vCPUs (AMD EPYC).", "RPBE single point on a slab in our DFT code, with a search for lower electronic states, 8 runs (84 to 98 atoms): 25 to 59 s each on 16 vCPUs (AMD EPYC).", "rev-vdW-DF2 force constants of an adsorbate by finite differences in our DFT code, 7 runs (85 to 98 atoms): 110 to 131 s each on 16 vCPUs (AMD EPYC)."]}